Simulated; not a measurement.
{"formula": "Ba2Cu3O4Cl2", "space_group": "I4/mmm", "property": "relaxed structure and ground state", "method": {"name": "B3LYP", "program": "dft", "in_general": "The crystal is relaxed with density functional theory in a plane-wave PAW code, using B3LYP, a hybrid functional that was fitted to molecules, with a fifth of exact exchange, with spin. DFT starts from a learned potential's guess (PET-MAD or PET-OMat) where that lies near the starting structure, and from the starting structure too where the guess goes far. A few collinear magnetic orders are tried wherever a moment survives, and the relaxation keeps the starting symmetry unless such an order lowers it. All this is at 0 K, for perfectly ordered crystals, without zero-point energy, spin–orbit coupling, a Hubbard U or long-range dispersion forces. Here r²SCAN relaxes each crystal first and searches its magnetic orders. B3LYP then relaxes it again on a coarser k-mesh, and its energy is corrected to the usual mesh by the change that r²SCAN shows between the two. In HSE06, where we tested it, that leaves an error of about 2 meV per atom in an insulator, and up to 20 in a metal. Where both functionals give a crystal no moments and a gap of over 0.15 eV, and r²SCAN shows that the coarser mesh displaces its structure, that is corrected in the same way."}, "caution": "Some of these results are doubtful; see the notes after them.", "structure": {"cell": {"a": 5.553, "c": 14.593}, "sites": [["Ba", "4e", 0, 0, 0.3643], ["Cu", "2a", 0, 0, 0], ["Cu", "4c", 0, 0.5, 0], ["O", "8h", 0.2477, 0.2477, 0], ["Cl", "4d", 0, 0.5, 0.25]], "relaxed_in": "B3LYP", "starting_structure": "a measured one from the Crystallography Open Database", "before_relaxation": {"space_group": "I4/mmm", "cell": {"a": 5.517, "c": 13.808}, "sites": [["Ba", "4e", 0, 0, 0.36], ["Cu", "2a", 0, 0, 0], ["Cu", "4c", 0, 0.5, 0], ["O", "8h", 0.25, 0.25, 0], ["Cl", "4d", 0, 0.5, 0.25]]}}, "values": {"volume_Å3_per_atom": 20.46, "density_g_per_cm3": 4.43, "formation_energy_eV_per_atom": -1.787, "band_gap_eV": 1.92, "least_direct_gap_eV": 3.04, "magnetic_order": "ferrimagnetic", "net_spin_moment_μB_per_formula_unit": 1.0, "largest_atomic_spin_moment_μB": 0.69}, "measured": ["Measured at an unlisted temperature: a = 5.517 Å and c = 13.808 Å (Kipka and Müller-Buschbaum, Zeitschrift für anorganische und allgemeine Chemie, 1976; COD 2002172). The relaxed volume is 7.1% larger. In the measured cell, the relaxed fractional coordinates put every atom within 0.06 Å of its measured place."], "notes_on_the_results": {"notes": ["Relaxed Ba₂Cu₃O₄Cl₂: space group I4/mmm, 11 atoms in the primitive cell, 20.46 Å³ per atom, 4.43 g/cm³", "Neighbours: Ba has 4 O at 2.80 Å and 4 Cl at 3.24 Å. Cu1 has 4 O at 1.95 Å [CuO₄ square]. Cu2 has 4 O at 1.96 Å [CuO₄ square]. O has 3 Cu (1 at 1.95 and 2 at 1.96 Å) and 2 Ba at 2.80 Å. Cl has 4 Ba at 3.24 Å. The shortest Cu–Cu distance is 2.78 Å, Ba–Cu 3.41 Å and Ba–Ba 3.96 Å.", "Formation energy: −1.787 eV per atom, from bcc Ba (space group Im-3m), fcc Cu (space group Fm-3m), O₂ molecules and Cl₂ molecules.", "Magnetism: undecided, since the lowest states are too close to rank with confidence. One has opposed spins and no net moment, and the results here are for another, which is ferrimagnetic, with a net moment of 1.00 μB per formula unit (μ₀M = 0.052 T). That doubt is from r²SCAN's search. Spins are opposed in half of the Cu1–Cu2 pairs at 2.78 Å and in all of the Cu2–Cu2 pairs at 3.93 Å. The pairs that O bridges at over 140° are Cu–O–Cu at 3.93 Å (179°), all opposed. The moments within atomic spheres, whose radii are about 0.4 of each atom's shortest bond and so grow with it, are Cu1 0.69, Cu2 ±0.63, O 0.08 μB. r²SCAN searched the magnetic orders from 13 collinear starts, and its best with opposed spins was then relaxed in B3LYP, as were parallel spins. In B3LYP it lies 748 meV per magnetic atom below them. Only one of the two has a gap, so they may differ in the state of their orbitals and not just in the coupling of their spins. Their moments differ in size, with 0.13 μB on an atom of Cu for parallel spins and 0.63 for opposed, so they may differ in their spin state too. So that difference isn't given as the energy between orders. In r²SCAN itself, the best order with opposed spins lies 44 meV per Cu below parallel spins.", "r²SCAN had relaxed the crystal to 19.42 Å³ per atom.", "The first relaxation, in r²SCAN, ended with no gap, so B3LYP was also started from the starting structure. That start ended within 4 meV per atom of the first, which is too near to rank them on these k-meshes. The first one's result is given.", "Band gap (B3LYP): 1.92 eV, indirect, from the zone-boundary point k = (0, 0, 1) to the zone-boundary point k = (0.5, 0.5, 0.5). Both edges belong to the majority spin. The least direct gap within one spin is 3.04 eV, at the zone-boundary point k = (0.5, 0, 0.5). Here k is in the reciprocal axes of the conventional cell. On this structure r²SCAN has no gap."]}, "run_times": {"this_calculation": ["r²SCAN single point, 24 runs: from 6 s (11 atoms, 100 k-points, light settings) to 68 s (11 atoms, 75 k-points, spin-polarised) on 4 vCPUs, summing to 11 min.", "r²SCAN single point, 17 runs (spin-polarised): from 8 s (22 atoms, 64 k-points, light settings) to 60 s (22 atoms, 256 k-points) on 16 vCPUs, summing to 5.5 min.", "r²SCAN relaxation, 3 runs (spin-polarised): from 13 s (11 atoms, 200 k-points, 6 steps) to 28 s (22 atoms, 100 k-points, 5 steps) on 16 vCPUs, summing to 58 s.", "r²SCAN+U single point, 24 runs: from 6 s (11 atoms, 32 k-points, spin-polarised, light settings) to 2.8 min (22 atoms, 64 k-points, spin-polarised, light settings) on 4 vCPUs, summing to 21 min.", "r²SCAN+U single point, 9 runs (spin-polarised): from 11 s (11 atoms, 512 k-points) to 42 s (11 atoms, 400 k-points) on 16 vCPUs, summing to 3.5 min.", "r²SCAN+U search for the lowest filling of the orbitals, 4 runs (11 atoms, 16 k-points, spin-polarised, light settings): 20 s to 3.3 min each on 4 vCPUs, summing to 5.0 min.", "B3LYP single point, 5 runs (11 atoms, 75 k-points, spin-polarised): 32 to 57 s each on 16 vCPUs (AMD EPYC), summing to 3.3 min.", "PBEsol+U single point, 8 runs (11 atoms, 16 k-points, spin-polarised): 10 to 20 s each on 4 vCPUs (Intel Xeon), summing to 1.8 min.", "PBEsol+U search for the lowest filling of the orbitals, 4 runs (11 atoms, 16 k-points, spin-polarised, light settings): 20 s to 5.9 min each on 4 vCPUs (Intel Xeon), summing to 11 min.", "B3LYP single point, 4 runs (11 atoms, 75 k-points, spin-polarised): 1.9 to 3.8 min each on 16 vCPUs, summing to 11 min.", "B3LYP relaxation, 2 runs (11 atoms, 75 k-points, spin-polarised, 6 steps): 1.9 to 3.6 min each on 16 vCPUs.", "B3LYP relaxation, 2 runs (11 atoms, 75 k-points, spin-polarised, 6 steps): 6.5 to 20 min each on 16 vCPUs.", "r²SCAN single point with band energies, 3 runs (11 atoms, 392 k-points, spin-polarised): from 13 s (bands at 35 k-points) to 72 s (bands at 169 k-points) on 16 vCPUs, summing to 1.7 min.", "B3LYP single point with band energies (11 atoms, 75 k-points, bands at 6 k-points, spin-polarised): 50 s on 16 vCPUs (AMD EPYC).", "Together these used 19 vCPU-hours."]}}